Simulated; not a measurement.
{"formula": "Er", "space_group": "P6_3/mmc", "property": "dilute substitutional solute", "of": {"solute": "Sc"}, "method": {"name": "r²SCAN supercell, relaxed in a fixed cell and corrected for its strain", "program": "our DFT code", "known_error": "In pure non-magnetic metals, plain r²SCAN missed 22 measured heats of solution by 0.13 eV on average and up to 0.5, 32 changes of volume by 0.6 Å³ and up to 3.8, with transition metals' the worst, and 18 bindings with a vacancy by 0.07 eV and up to 0.2, and all three heats at saturation were 0.3 to 0.7 eV too high; no magnet was checked in this functional."}, "notes": ["One atom of Sc took the place of one of Er in a ferromagnetic supercell of 48 atoms that repeats every 11.4 Å, and the atoms were relaxed in the fixed cell.", "The remaining notes are on the crystal's structure and ground state.", "Er is calculated as trivalent, with its 4f electrons held in the core, so their moment and levels are left out. Its PAW file is pslibrary's, regenerated with an added f projector that was set by agreement with VASP.", "r²SCAN can give a metal moments that are too large, or that the real one lacks, and can choose the wrong order."], "structure": {"cell": {"a": 3.553, "c": 5.693}, "sites": [["Er", "2c", "1/3", "2/3", 0.25]], "relaxed_in": "r²SCAN", "starting_structure": "a measured one from the Crystallography Open Database"}, "values": {"replaces": "Er", "heat_of_solution_from_its_element_eV": 0.09, "heat_of_solution_at_saturation_eV": 0.09, "change_of_volume_Å3_per_solute_atom": -6.4, "solute_moment_μB": 0.6}, "ground_state": {"method": "r²SCAN", "program": "our DFT code", "energy_above_hull_meV_per_atom": 0, "magnetic_order_without_4f_moments": "ferromagnetic"}, "notes_on_the_results": {"notes": ["Its heat of solution is 0.09 eV, counted from hcp Sc (space group P6_3/mmc, ferromagnetic in r²SCAN, unlike the real metal; the moments lower that metal by about 40 meV per Sc atom). None of the compounds of Sc that were calculated would form first, so the heat at saturation is the same. The higher the heat at saturation, the less dissolves.", "Relaxing moves the nearest atoms: 12 Er by 0.02 Å inwards. The Sc stays on the site, and as nearest neighbours has 12 Er at 3.48 to 3.53 Å. By the cell's stress and the host's bulk modulus, each atom of Sc would shrink the crystal by 6.4 Å³, or 21% of a mean atom's volume. The Sc has a moment of 0.58 μB, along the host's. It changes the crystal's net moment by +0.09 μB.", "No site between the atoms was calculated. The cell was relaxed again after the Sc had been pushed 0.3 Å off its place, so that no symmetry could hold it. That gained no more than 0.02 eV. A lower form may still have been missed. Zero-point motion and the entropy of vibrations are left out. The 4f electrons of Er are held in the core, so their moments are left out, and their number can't change."]}, "run_times": {"this_property": ["Choice of a supercell: 4 s on 16 vCPUs (AMD EPYC).", "Our DFT code, r²SCAN single point, 3 runs (2 atoms, 3,000 k-points, spin-polarised): 26 to 28 s each on 4 vCPUs (Intel Xeon), summing to 81 s.", "Our DFT code, r²SCAN single point, 3 runs (48 atoms, spin-polarised): from 2.8 min (3×3×3 k-mesh) to 9.7 min (5×5×5 k-mesh) on 16 vCPUs (Intel Xeon), summing to 17 min.", "Our DFT code, r²SCAN relaxation in a fixed cell, 3 runs (48 atoms, 3×3×3 k-mesh, spin-polarised): from 2.7 min (4 steps) to 9.5 min (5 steps) on 16 vCPUs (Intel Xeon), summing to 17 min.", "Together these used 9.0 vCPU-hours.", "Its runs, timed or not, include those on the perfect crystal, but not any shared ones behind its elements' energies and its competing phases."]}}